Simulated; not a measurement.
{"formula": "LaGaV2O8", "space_group": "P-3m1", "property": "electric field gradients and quadrupole couplings", "method": {"name": "r²SCAN", "program": "dft", "known_error": "In our tests on 74 crystals, 83 quadrupole couplings of various elements lay typically 10% from the measured ones, and within 25% four times in five, though small ones can be far off."}, "notes": ["The gradients are for atoms at rest. Vzz is the tensor's principal value of largest size. A coupling is the size of eQVzz/h, for the isotope's tabulated quadrupole moment Q (Stone, IAEA, INDC(NDS)-0833, 2021). A site's number counts its element's sites in the structure's order.", "The remaining notes are on the crystal's structure and ground state.", "In our tests on thirteen oxides of pentavalent V, the gap in r²SCAN was from 13% narrower than the measured one to 30% wider, and more often wider."], "structure": {"cell": {"a": 5.452, "c": 6.572}, "sites": [["La", "1a", 0, 0, 0], ["Ga", "1b", 0, 0, 0.5], ["V", "2d", "1/3", "2/3", 0.2375], ["O", "2d", "1/3", "2/3", 0.9859], ["O", "6i", 0.1583, 0.8417, 0.3096]], "relaxed_in": "r²SCAN", "starting_structure": "a calculated one from the Alexandria database"}, "values": {"sites": {"La": {"Vzz_1e21_V_per_m2": -32.2, "asymmetry": 0.0, "isotope": "139La", "quadrupole_coupling_size_MHz": 161, "highest_NQR_line_MHz": 34.4}, "Ga": {"Vzz_1e21_V_per_m2": -2.34, "asymmetry": 0.0, "Vzz_axis": "along c", "isotope": "69Ga", "quadrupole_coupling_size_MHz": 9.67, "highest_NQR_line_MHz": 4.84}, "V": {"Vzz_1e21_V_per_m2": 2.35, "asymmetry": 0.0, "isotope": "51V", "quadrupole_coupling_size_MHz": 2.96, "highest_NQR_line_MHz": 0.634}, "O1": {"Vzz_1e21_V_per_m2": -0.33, "asymmetry": 0.0, "isotope": "17O", "quadrupole_coupling_size_MHz": 0.207, "highest_NQR_line_MHz": 0.062}, "O2": {"Vzz_1e21_V_per_m2": 4.68, "asymmetry": 0.32, "isotope": "17O", "quadrupole_coupling_size_MHz": 2.89, "highest_NQR_line_MHz": 0.852}}}, "ground_state": {"method": "r²SCAN", "program": "dft", "energy_above_hull_meV_per_atom": 52, "magnetic_order": "none"}, "notes_on_the_results": {"notes": ["By Löwdin's projections, Ga's p orbital along the axis of Vzz holds 0.46 electrons, and the two across it 0.41 each on average. These counts move charge from anions to cations, so they compare only between sites with like neighbours, and to about 0.03 electron. In our tests an imbalance of under 0.2 electron followed the gradient poorly."]}, "run_times": {"this_property": ["r²SCAN single point with electric field gradients (12 atoms, 288 k-points): 9 s on 4 vCPUs (AMD EPYC).", "r²SCAN single point (12 atoms, 288 k-points): 16 s on 4 vCPUs (AMD EPYC).", "Together these used 1.7 vCPU-minutes."]}}